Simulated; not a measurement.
{"formula": "NaCaYCdF8", "space_group": "I-4m2", "property": "refractive index and optical absorption", "method": {"name": "r²SCAN by independent particles, moved to HSE06's gap, without excitons, local fields, phonons or spin–orbit coupling", "program": "dft", "known_error": "In our tests on 54 crystals with direct gaps over 1.2 eV, it missed the refractive index measured below the gap by 3% on average, while Abbe numbers were about a quarter too high, and absorption near the edge was often only half the measured."}, "notes": ["The onsets rest on HSE06's gap, which is too narrow in such halides, and leave out excitons, which lower a real edge and so take back part of that error. In our tests on five, that gap lay from 1.5 eV under the measured edge of absorption to 0.3 above it.", "The remaining notes are on the crystal's structure and ground state.", "The gap of a halide in r²SCAN is typically 25 to 35% too narrow, by our tests."], "structure": {"cell": {"a": 5.413, "c": 10.769}, "sites": [["Na", "2a", 0, 0, 0], ["Ca", "2c", 0, 0.5, 0.25], ["Y", "2b", 0, 0, 0.5], ["Cd", "2d", 0, 0.5, 0.75], ["F", "16j", 0.2416, 0.2403, 0.3755]], "relaxed_in": "r²SCAN", "starting_structure": "a calculated one from the Materials Project"}, "values": {"refractive_index_at_long_wavelengths": 1.49, "electronic_permittivity": 2.22, "refractive_index_at_589_nm": 1.5, "birefringence_at_long_wavelengths": 0.004, "birefringence_at_589_nm": 0.004, "abbe_number": 91, "onset_of_direct_absorption_at_1_per_μm_eV": 8.09, "onset_above_band_gap_eV": 0.6, "onset_of_direct_absorption_at_10_per_μm_eV": 8.43, "direct_absorption_at_589_nm_per_μm": 0, "efficiency_of_an_ideal_solar_cell_0.5_μm_thick_by_direct_absorption_percent": 0.0}, "ground_state": {"method": "r²SCAN", "program": "dft", "energy_above_hull_meV_per_atom": 16, "magnetic_order": "none"}, "notes_on_the_results": {"notes": ["Every transition is moved up by 1.43 eV, which makes the least direct gap 7.55 eV, as in HSE06. The band gap in HSE06 is 7.49 eV, and without phonons nothing is absorbed between the two.", "The transition across r²SCAN's least direct gap, at Γ, is forbidden or nearly so: its Kane energy 2|p|²/m is under 0.01 eV. The first transition at that point whose mean Kane energy is 1 eV or more lies 0.55 eV higher.", "Direct absorption that is under 1 per μm, but can still matter in a thick piece, begins at the least direct gap of 7.55 eV.", "Up to 15 eV, the mean ε₂, smoothed by 0.1 eV, has 5 peaks, of which the lowest in energy and the most prominent are 0.92 at 9.3 eV, 2.9 at 12.2 eV, 2.9 at 13.0 eV and 2.7 at 13.9 eV."]}, "run_times": {"this_property": ["HSE06 single point with band energies (12 atoms, 32 k-points, bands at 4 k-points): 25 s on 16 vCPUs (Intel Xeon).", "r²SCAN single point with independent-particle optics (12 atoms, 5×5×5 k-mesh, 101 bands, k·p interpolation between the k-points): 42 s on 4 vCPUs (Intel Xeon).", "r²SCAN single point with independent-particle optics (12 atoms, 5×5×5 k-mesh, 1 k-point for the optics, 35 empty bands): 15 s on 4 vCPUs (Intel Xeon).", "Together these used 10 vCPU-minutes."]}}